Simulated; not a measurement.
{"material": "amorphous SiO₂/largely crystalline HfO₂ with an oxide layer of 75% Mg and 25% Ta", "family": "dipole layers between amorphous silica and largely crystalline hafnia", "design": {"dopant": "Mg", "codopant": "Ta", "share": 25}, "added_cations_1e14_per_cm2": {"Mg": 5.44, "Ta": 1.81}, "method": "Learned potentials made this structure. NEP89 quenched the two films, and PET-MAD relaxed them, and then, with every mass set to 25 u, melted the middle of the stack at 5000 K, held it at 3200 K for 4.5 ps, cooled it to 1400 K in 9 ps and then to 100 K, and relaxed it. r²SCAN at 500 eV (PAW, Γ point, dipole correction) then relaxed it for up to 12 steps, towards 0.12 eV/Å. Atoms tagged 0 stayed where the potentials put them, and those tagged 2 moved as one body. The undoped stacks' and crystalline oxides' values were calculated beforehand in the DFT code, with the same PAW files. A threshold shift is the vacuum step of a blank, which is the same stack with a layer of HfO₂, less this stack's.", "check_against_measurements": "This method missed its check: for six elements, differences between mean shifts were 0.32 V off, where 0.25 was allowed and predicting no change gives 0.44. That supports a large change's direction, and not its size. The other quantities are unchecked.", "limits": "There is no silicon channel, gate metal or fixed charge, and the layer was put at the interface by hand. The potentials have no explicit long-range electrostatics. PET-MAD's energies favour large dipoles more than r²SCAN's do, so it probably exaggerates differences between layers. The slab's free faces can set its gap. The melt's height is fixed by an assumed volume for each oxide, which the added thickness mostly repeats.", "note": "This is one small glass. Its step scatters from glass to glass by 0.6 to 1.2 V, depending on the layer, so only the mean of many is a prediction. A state's shares are as the DFT code divides it among the atoms, and another division would give other shares.", "zero_of_the_shifts": "The blank only adds HfO₂ to HfO₂, which should shift nothing, yet its vacuum step lies 0.26 ± 0.05 V from that of the stack with no layer, for an unknown cause. So the zero of these shifts is unsure by about that much, and those from the blank were mostly more negative than the measured ones.", "threshold_shift_of_all_cells_V": {"mean": -0.267, "standard_error": 0.081, "cells": 128, "mean_from_the_stack_with_no_layer": -0.003}, "r2SCAN": {"vacuum_step_hafnia_less_silica_eV": -2.334, "slab_gap_eV": 3.789, "highest_filled_state_shares": {"O": 0.94, "Si": 0.04, "Hf": 0.0, "Mg": 0.01, "Ta": 0.0}, "lowest_empty_state_shares": {"O": 0.39, "Si": 0.0, "Hf": 0.61, "Mg": 0.0, "Ta": 0.0}, "threshold_shift_V": 0.995, "largest_force_left_eV_per_angstrom": 0.053, "dopants": {"Mg": {"effective_coordination_number": 4.05, "oxygen_bond_angstrom": 2.037, "share_of_its_oxygens_on_Si": 0.64, "share_of_its_oxygens_on_Hf": 0.41}, "Ta": {"effective_coordination_number": 4.9, "oxygen_bond_angstrom": 1.944, "share_of_its_oxygens_on_Si": 0.44, "share_of_its_oxygens_on_Hf": 0.33}}, "Si_O_Si_bridges": 40, "oxygens_on_one_Si": 16, "O_O_bonds": 0}, "structure_from_the_learned_potentials": {"cell_angstrom": [10.5, 10.5, 29.0], "elements": "O Si O O O O Si O O O Si O O O Si O O Si O Si O Si O O O Si O Si Si O Si Si O O O O Si O O O O O Si O O O O O Si Si Si Si O O O O O O O O Si O O Si Si Si O O Si O Si O Hf O O O Hf Hf Hf O O O Hf Hf O O O Hf Hf O O Hf O O O O Hf O O Hf Hf Hf O O O O O O Hf O Hf O O O O O Hf O Hf Hf O Hf O Hf O O O O O O Hf O Hf O O O O O Hf Hf O O O O Mg Mg O O Ta Ta Mg O O O O O O O Mg O Mg O Mg", "tags": "1010111101100101101110101000101111011100001000010010101001000001011011002222222111221221121211111221122211222111212121212121212122112212121112111111111111111111111", "positions_angstrom": [[7.894, 1.066, 15.046], [9.276, 6.598, 9.017], [1.487, 10.437, 10.727], [2.996, 5.014, 5.3], [5.386, 1.887, 16.205], [7.209, 9.546, 10.443], [8.701, 7.456, 13.7], [6.378, 9.553, 16.334], [1.563, 6.036, 7.031], [8.563, 6.418, 10.43], [0.255, 0.798, 11.381], [9.256, 2.443, 7.584], [2.486, 1.594, 9.024], [3.837, 7.914, 17.912], [8.118, 1.306, 7.473], [9.269, 0.693, 10.674], [4.436, 5.536, 12.705], [5.619, 5.34, 8.571], [5.575, 9.745, 12.459], [2.913, 0.423, 10.072], [5.723, 4.013, 14.683], [3.418, 9.474, 7.554], [0.367, 0.94, 15.339], [8.483, 7.932, 8.498], [3.985, 0.918, 11.195], [4.455, 5.193, 6.003], [5.246, 6.572, 5.64], [1.819, 4.564, 6.367], [5.324, 0.816, 12.132], [4.248, 5.209, 7.66], [0.409, 4.483, 15.211], [0.458, 3.792, 10.549], [7.871, 6.683, 14.87], [9.348, 4.042, 11.086], [0.328, 7.123, 8.963], [5.801, 7.379, 11.312], [7.603, 0.192, 16.321], [1.241, 5.036, 11.112], [0.644, 3.569, 8.871], [4.739, 2.2, 7.717], [10.146, 8.079, 6.589], [4.772, 8.794, 6.978], [6.578, 8.721, 11.701], [6.522, 4.073, 8.052], [7.016, 1.912, 6.439], [3.622, 9.763, 9.157], [6.17, 6.789, 8.099], [6.682, 1.387, 11.396], [5.922, 2.996, 6.961], [5.887, 7.631, 6.725], [7.661, 0.614, 10.341], [8.675, 8.676, 7.073], [0.105, 0.329, 12.94], [8.685, 10.321, 7.122], [0.73, 2.352, 11.282], [0.257, 4.085, 6.264], [2.465, 3.141, 6.888], [7.767, 8.277, 12.694], [2.119, 8.528, 7.407], [7.323, 1.287, 8.888], [10.026, 3.853, 7.718], [3.101, 0.407, 6.821], [5.366, 3.873, 5.701], [5.584, 5.805, 11.665], [0.922, 7.451, 7.47], [5.038, 2.56, 14.808], [5.176, 1.643, 13.488], [9.201, 5.213, 8.118], [8.658, 5.384, 11.641], [5.432, 5.168, 10.163], [3.167, 1.871, 7.569], [7.318, 8.254, 6.235], [9.681, 2.386, 22.171], [8.326, 9.39, 23.631], [3.075, 5.886, 23.641], [8.325, 5.885, 23.632], [9.693, 5.885, 22.164], [7.024, 4.133, 23.27], [9.693, 9.387, 22.162], [9.38, 5.896, 20.025], [1.211, 7.264, 18.396], [6.395, 7.31, 17.842], [1.779, 7.635, 23.271], [7.03, 7.636, 23.262], [9.242, 4.031, 18.026], [8.267, 0.65, 21.681], [5.876, 2.388, 23.699], [0.276, 2.578, 18.369], [7.818, 7.526, 19.616], [3.017, 4.128, 21.69], [0.927, 3.26, 16.23], [1.771, 0.638, 23.278], [1.582, 4.939, 14.178], [6.876, 9.402, 19.462], [6.795, 5.866, 19.989], [1.064, 8.831, 16.238], [5.401, 9.246, 18.099], [0.623, 2.386, 23.7], [5.546, 4.133, 21.886], [5.546, 2.4, 18.143], [2.91, 3.942, 19.629], [4.441, 5.886, 22.168], [0.297, 4.133, 21.888], [5.885, 5.891, 23.69], [1.653, 8.06, 13.465], [9.435, 2.44, 20.031], [3.03, 7.638, 21.686], [5.545, 0.64, 21.886], [4.429, 2.387, 22.177], [1.656, 2.271, 19.843], [2.937, 0.664, 19.513], [3.779, 5.915, 19.72], [5.886, 9.384, 23.692], [3.374, 2.855, 14.902], [5.556, 7.638, 21.874], [8.806, 9.622, 16.726], [7.024, 0.639, 23.269], [6.906, 2.352, 19.736], [4.44, 9.388, 22.17], [10.422, 9.196, 17.979], [3.067, 2.389, 23.659], [2.741, 7.877, 19.591], [8.268, 4.127, 21.682], [7.835, 4.161, 19.573], [0.634, 5.889, 23.695], [2.092, 1.341, 17.573], [3.075, 9.389, 23.642], [4.229, 2.355, 20.035], [0.297, 0.64, 21.887], [3.016, 0.65, 21.691], [4.929, 5.778, 17.841], [3.804, 5.956, 16.211], [1.772, 4.133, 23.277], [8.318, 2.388, 23.65], [0.293, 5.816, 16.185], [0.308, 7.637, 21.878], [2.606, 0.038, 14.774], [8.281, 7.638, 21.677], [8.285, 0.679, 19.524], [10.297, 5.787, 18.167], [9.384, 9.301, 19.936], [0.633, 9.383, 23.693], [4.005, 3.849, 17.983], [9.069, 7.462, 17.947], [2.159, 7.112, 16.472], [9.468, 1.804, 14.323], [9.482, 3.889, 14.577], [6.453, 4.295, 17.944], [2.093, 1.581, 15.723], [0.915, 9.467, 14.362], [7.511, 4.746, 14.434], [9.693, 8.528, 14.337], [1.23, 4.498, 18.746], [4.114, 9.359, 20.069], [7.309, 1.046, 17.719], [9.991, 0.713, 18.292], [9.501, 6.243, 12.821], [1.637, 9.609, 19.258], [7.729, 7.904, 16.429], [7.14, 5.206, 12.283], [3.734, 4.932, 14.45], [4.501, 0.542, 18.217], [1.296, 6.161, 12.657]]}, "structure_after_r2SCAN": {"cell_angstrom": [10.5, 10.5, 29.0], "elements": "O Si O O O O Si O O O Si O O O Si O O Si O Si O Si O O O Si O Si Si O Si Si O O O O Si O O O O O Si O O O O O Si Si Si Si O O O O O O O O Si O O Si Si Si O O Si O Si O Hf O O O Hf Hf Hf O O O Hf Hf O O O Hf Hf O O Hf O O O O Hf O O Hf Hf Hf O O O O O O Hf O Hf O O O O O Hf O Hf Hf O Hf O Hf O O O O O O Hf O Hf O O O O O Hf Hf O O O O Mg Mg O O Ta Ta Mg O O O O O O O Mg O Mg O Mg", "tags": "1010111101100101101110101000101111011100001000010010101001000001011011002222222111221221121211111221122211222111212121212121212122112212121112111111111111111111111", "positions_angstrom": [[7.876, 0.955, 14.89], [9.276, 6.598, 9.017], [1.485, 10.405, 10.687], [2.996, 5.014, 5.3], [5.304, 1.758, 16.08], [7.226, 9.515, 10.395], [8.722, 7.393, 13.613], [6.339, 9.44, 16.164], [1.563, 6.036, 7.031], [8.546, 6.399, 10.412], [0.256, 0.77, 11.322], [9.256, 2.443, 7.584], [2.486, 1.594, 9.024], [3.79, 7.779, 17.736], [8.118, 1.306, 7.473], [9.279, 0.672, 10.616], [4.452, 5.513, 12.659], [5.619, 5.34, 8.571], [5.568, 9.693, 12.389], [2.909, 0.416, 10.055], [5.732, 3.936, 14.621], [3.418, 9.474, 7.554], [0.36, 0.854, 15.266], [8.483, 7.932, 8.498], [3.978, 0.91, 11.171], [4.455, 5.193, 6.003], [5.246, 6.572, 5.64], [1.819, 4.564, 6.367], [5.33, 0.765, 12.067], [4.248, 5.209, 7.66], [0.404, 4.403, 15.036], [0.476, 3.761, 10.529], [7.876, 6.597, 14.754], [9.362, 4.004, 11.037], [0.328, 7.123, 8.963], [5.831, 7.338, 11.268], [7.564, 0.077, 16.156], [1.27, 5.004, 11.062], [0.644, 3.569, 8.871], [4.739, 2.2, 7.717], [10.146, 8.079, 6.589], [4.772, 8.794, 6.978], [6.597, 8.686, 11.647], [6.522, 4.073, 8.052], [7.016, 1.912, 6.439], [3.622, 9.763, 9.157], [6.17, 6.789, 8.099], [6.702, 1.342, 11.375], [5.922, 2.996, 6.961], [5.887, 7.631, 6.725], [7.672, 0.582, 10.311], [8.675, 8.676, 7.073], [0.09, 0.271, 12.87], [8.685, 10.321, 7.122], [0.737, 2.321, 11.274], [0.257, 4.085, 6.264], [2.465, 3.141, 6.888], [7.791, 8.252, 12.639], [2.119, 8.528, 7.407], [7.323, 1.287, 8.888], [10.026, 3.853, 7.718], [3.101, 0.407, 6.821], [5.366, 3.873, 5.701], [5.608, 5.773, 11.632], [0.922, 7.451, 7.47], [5.017, 2.5, 14.711], [5.183, 1.593, 13.41], [9.201, 5.213, 8.118], [8.674, 5.339, 11.593], [5.43, 5.126, 10.15], [3.167, 1.871, 7.569], [7.318, 8.254, 6.235], [9.608, 2.232, 21.983], [8.253, 9.235, 23.443], [3.002, 5.731, 23.453], [8.252, 5.731, 23.445], [9.621, 5.73, 21.976], [6.951, 3.979, 23.082], [9.62, 9.232, 21.974], [9.315, 5.742, 19.837], [1.168, 7.113, 18.233], [6.354, 7.179, 17.682], [1.706, 7.481, 23.083], [6.958, 7.482, 23.074], [9.199, 3.888, 17.826], [8.194, 0.495, 21.493], [5.803, 2.233, 23.511], [0.228, 2.438, 18.198], [7.767, 7.378, 19.429], [2.944, 3.974, 21.502], [0.934, 3.186, 16.052], [1.698, 0.483, 23.09], [1.593, 4.897, 14.046], [6.837, 9.269, 19.267], [6.737, 5.718, 19.798], [1.088, 8.744, 16.116], [5.349, 9.107, 17.915], [0.55, 2.232, 23.512], [5.473, 3.979, 21.698], [5.5, 2.257, 18.007], [2.852, 3.801, 19.447], [4.368, 5.732, 21.98], [0.225, 3.979, 21.7], [5.813, 5.737, 23.503], [1.685, 8.013, 13.349], [9.382, 2.312, 19.844], [2.957, 7.484, 21.499], [5.472, 0.486, 21.698], [4.356, 2.233, 21.99], [1.604, 2.129, 19.671], [2.883, 0.518, 19.33], [3.735, 5.77, 19.555], [5.814, 9.23, 23.504], [3.36, 2.816, 14.756], [5.483, 7.483, 21.686], [8.764, 9.512, 16.59], [6.951, 0.484, 23.082], [6.861, 2.203, 19.587], [4.368, 9.233, 21.982], [10.393, 9.059, 17.808], [2.994, 2.234, 23.471], [2.7, 7.734, 19.406], [8.195, 3.972, 21.494], [7.796, 4.01, 19.385], [0.561, 5.735, 23.507], [2.086, 1.229, 17.426], [3.002, 9.234, 23.454], [4.171, 2.21, 19.858], [0.224, 0.486, 21.699], [2.943, 0.495, 21.504], [4.901, 5.624, 17.69], [3.779, 5.832, 16.078], [1.7, 3.979, 23.089], [8.245, 2.233, 23.462], [0.244, 5.72, 16.017], [0.235, 7.482, 21.69], [2.602, -0.006, 14.614], [8.208, 7.484, 21.489], [8.239, 0.526, 19.337], [10.249, 5.646, 17.981], [9.333, 9.146, 19.765], [0.56, 9.229, 23.506], [3.966, 3.716, 17.82], [9.032, 7.326, 17.771], [2.138, 6.997, 16.311], [9.469, 1.694, 14.199], [9.49, 3.792, 14.407], [6.42, 4.141, 17.781], [2.098, 1.524, 15.586], [0.931, 9.402, 14.244], [7.518, 4.658, 14.328], [9.72, 8.455, 14.256], [1.174, 4.36, 18.584], [4.07, 9.207, 19.891], [7.274, 0.936, 17.549], [9.969, 0.57, 18.149], [9.534, 6.199, 12.748], [1.596, 9.461, 19.087], [7.686, 7.8, 16.287], [7.156, 5.157, 12.237], [3.712, 4.844, 14.326], [4.468, 0.395, 18.063], [1.353, 6.159, 12.553]]}, "run_times": ["melt and quench of 2 cells with the learned potential PET-MAD, 64 runs (163 atoms): 2,509 to 5,820 s each on 4 vCPUs (AMD EPYC, Intel Xeon).", "r²SCAN relaxation, 128 runs (163 atoms): 96 to 949 s each on 16 vCPUs (AMD EPYC, Intel Xeon).", "HSE06 single point, 4 runs (163 atoms): 372 to 1,101 s each on 16 vCPUs (AMD EPYC, Intel Xeon)."]}